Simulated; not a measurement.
{"formula": "Y2CI2", "space_group": "P-3m1", "property": "refractive index and optical absorption", "method": {"name": "r²SCAN+rVV10 by independent particles, moved to HSE06's gap, without excitons, local fields, phonons or spin–orbit coupling", "program": "dft", "known_error": "In our tests on 54 crystals with direct gaps over 1.2 eV, it missed the refractive index measured below the gap by 3% on average, while Abbe numbers were about a quarter too high, and absorption near the edge was often only half the measured."}, "notes": ["Local fields would lower the index and the absorption most for light polarised perpendicular to its layers. In our tests on four layered semiconductors, that index less the one within the layers was 0.2 to 0.6 too high, so a large birefringence may be half the real one, and a small one many times too small or of the wrong sign. If p, d or f levels of I form a band edge, spin–orbit coupling mixes them, which can shrink the spread between polarisations.", "The onsets share the error of HSE06's gap. In our tests on 150 semiconductors to which it gave 1 to 4 eV, HSE06 missed the measured gap by 0.3 eV on average, and was up to about 1 eV too narrow in ionic ones.", "The remaining notes are on the crystal's structure and ground state.", "With spin–orbit coupling a gap in r²SCAN+rVV10 is usually too narrow, so it needn't be nearer the real one than the gap without."], "caution": "The crystal's structure or ground state is in some doubt; see the notes after the results.", "values": {"refractive_index_at_long_wavelengths": 2.75, "electronic_permittivity": 7.57, "refractive_index_at_589_nm": 2.7, "refractive_index_at_589_nm_by_polarisation": {"across c": 2.67, "along c": 2.84}, "birefringence_at_long_wavelengths": 0.253, "birefringence_at_589_nm": 0.166, "abbe_number": null, "onset_of_direct_absorption_at_1_per_μm_eV": 1.6, "onset_above_band_gap_eV": 0.45, "onset_of_direct_absorption_at_10_per_μm_eV": 1.63, "direct_absorption_at_589_nm_per_μm": 16, "efficiency_of_an_ideal_solar_cell_0.5_μm_thick_by_direct_absorption_percent": 19.8}, "structure": {"cell": {"a": 3.858, "c": 10.469}, "sites": [["Y", "2d", "1/3", "2/3", 0.1251], ["C", "1a", 0, 0, 0], ["I", "2d", "1/3", "2/3", 0.6692]], "relaxed_in": "r²SCAN+rVV10", "starting_structure": "a calculated one from the Materials Project"}, "ground_state": {"method": "r²SCAN+rVV10", "program": "dft", "energy_above_hull_meV_per_atom": 0, "magnetic_order": "none"}, "notes_on_the_results": {"notes": ["Every transition is moved up by 0.45 eV, which makes the least direct gap 1.60 eV, as in HSE06. The band gap in HSE06 is 1.15 eV, and without phonons nothing is absorbed between the two.", "The transition across r²SCAN+rVV10's least direct gap, at M, is allowed: its Kane energy 2|p|²/m is 1.10 eV, as a mean over polarisations (1.7 across c and 0.00 along c).", "Some polarisation reaches 1 per μm at 1.60 eV, and at 1.74 eV all of them do, a spread of 0.14 eV. By axis, it is first reached at 1.60 eV across c and 1.74 eV along c.", "Up to 9 eV, the mean ε₂, smoothed by 0.1 eV, has peaks of 5.6 at 1.8 eV, 5.2 at 2.9 eV and 11 at 6.3 eV.", "Light of 589 nm lies above the direct gap, so the index there is the real part of a complex one, which we haven't tested and which can change fast with the wavelength. The mean index doesn't rise from 656 nm to 486, where it is 2.89 and 2.73, so it has no Abbe number.", "Sunlight (AM1.5G) offers 42.4 mA/cm² above the band gap of 1.15 eV, of which a film 500 nm thick on a mirror, with no reflection at its front, absorbs 25.5 by direct transitions. With only the radiative loss of a perfect absorber with that gap, a film's efficiency would be 19.8%. With so indirect a gap a real film also absorbs with a phonon's help, as silicon does, and could be far more efficient.", "Spin–orbit coupling, which is left out, narrows the band gap by 0.26 eV, but hardly changes the least direct one.", "The remaining notes are on the crystal's structure and ground state.", "At its size, the gap in r²SCAN+rVV10 is typically 20 to 40% too narrow, by our tests, and can be under half the real one."]}, "run_times": {"this_property": ["HSE06 single point with band energies (5 atoms, 144 k-points, bands at 4 k-points): 13 s on 16 vCPUs (AMD EPYC).", "r²SCAN+rVV10 single point with independent-particle optics (5 atoms, 243 k-points, 65 bands, k·p interpolation between the k-points): 31 s on 4 vCPUs (Intel Xeon).", "r²SCAN+rVV10 single point with independent-particle optics (5 atoms, 243 k-points, 1 k-point for the optics, 19 empty bands): 14 s on 4 vCPUs (Intel Xeon).", "Together these used 6.5 vCPU-minutes."]}}